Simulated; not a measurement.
{"formula": "BaLaZnRuO6", "space_group": "P1", "property": "band gap and magnetic moments under pressure", "method": {"name": "r²SCAN, from cells of slightly less and more volume with the shape and atoms relaxed, at 0 K", "program": "dft", "known_error": "In our tests of r²SCAN on nine mostly stiff crystals without moments, the gap's dE/d ln V was on average 1.0 eV from the measured one and its dE/dP 7 meV per GPa, though a soft crystal's error per GPa can be many times that, and those tests say nothing of a magnet's slopes."}, "notes": ["The remaining notes are on the crystal's structure and ground state.", "r²SCAN can choose the wrong magnetic order, or give one to a crystal that really has none."], "caution": "The crystal's structure or ground state is in some doubt; see the notes after the results.", "values": {"gap_slope_with_pressure_meV_per_GPa": -9.5, "gap_slope_with_log_volume_eV": 1.42, "least_direct_gap_slope_with_log_volume_eV": 1.01, "log_moment_slope_with_log_volume": 0.14, "hydrostatic_bulk_modulus_GPa": 150}, "structure": {"cell": {"a": 5.619, "b": 5.652, "c": 5.682, "alpha": 91.15, "beta": 119.58, "gamma": 119.59}, "sites": [["Ba", "1a", 0, 0, 0], ["La", "1a", 0.9838, 0.493, 0.4916], ["Zn", "1a", 0.4989, 0.2512, 0.7504], ["Ru", "1a", 0.5035, 0.7524, 0.252], ["O", "1a", 0.0211, 0.536, 0.0694], ["O", "1a", 0.4109, 0.4955, 0.9315], ["O", "1a", 0.5189, 0.4965, 0.4791], ["O", "1a", 0.5822, 1.0333, 0.5331], ["O", "1a", 0.5234, 0.0243, 0.0406], ["O", "1a", 0.9887, 0.9355, 0.4646]], "relaxed_in": "r²SCAN", "starting_structure": "a calculated one from the Materials Project"}, "ground_state": {"method": "r²SCAN", "program": "dft", "energy_above_hull_meV_per_atom": 20, "band_gap_eV": 1.37, "magnetic_order": "antiferromagnetic"}, "notes_on_the_results": {"notes": ["With 2% less and more volume (steps of 0.02 in ln V), and the shape and atoms relaxed, in the same magnetic order, the pressure changes by +3.16 and −2.85 GPa, which is a bulk modulus of 150 GPa. Each 1% of volume changes a by 0.39%, b by 0.26% and c by 0.31%, and the angles too.", "The r²SCAN gap changes by −29 meV when squeezed and by +28 meV when stretched, so dE/d ln V is 1.42 eV and dE/dP is −9.5 meV per GPa.", "The least direct gap changes by −21 meV when squeezed and by +19 meV when stretched, so its dE/d ln V is 1.01 eV and its dE/dP is −6.7 meV per GPa.", "The integral of the spin density's size, which is 0.30 μB per atom, changes by −0.28% when squeezed and by +0.26% when stretched, so d ln m/d ln V is 0.14.", "The remaining notes are on the crystal's structure and ground state.", "Without a U, the gap in r²SCAN of a compound with moments on an open d shell can be several times too narrow.", "The ground state leaves out spin–orbit coupling, which is strong on Ru, and can change or remove the moments, and with them the order and any gap."]}, "run_times": {"this_property": ["r²SCAN relaxation in a fixed cell, 9 runs (20 atoms, 150 k-points, spin-polarised): from 83 s (3 steps) to 2.3 min (5 steps) on 16 vCPUs (AMD EPYC), summing to 17 min.", "r²SCAN single point with band energies, 3 runs (20 atoms, 150 k-points, spin-polarised): from 37 s (bands at 65 k-points) to 52 s (bands at 85 k-points) on 16 vCPUs (AMD EPYC), summing to 2.3 min.", "Together these used 5.2 vCPU-hours."]}}